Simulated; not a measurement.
{"formula": "ZnMoO4", "space_group": "P-1", "property": "relaxed structure and ground state", "method": {"name": "BLYP", "program": "dft", "in_general": "The crystal is relaxed with density functional theory in a plane-wave PAW code, using BLYP, a GGA functional, with spin. DFT starts from a learned potential's guess (PET-MAD or PET-OMat) where that lies near the starting structure, and from the starting structure too where the guess goes far. A few collinear magnetic orders are tried wherever a moment survives, and the relaxation keeps the starting symmetry unless such an order lowers it. All this is at 0 K, for perfectly ordered crystals, without zero-point energy, spin–orbit coupling, a Hubbard U or long-range dispersion forces."}, "structure": {"cell": {"a": 7.147, "b": 8.61, "c": 10.17, "alpha": 99.84, "beta": 105.84, "gamma": 102.39}, "sites": [["Zn", "2i", 0.0314, 0.1246, 0.2834], ["Zn", "2i", 0.25, 0.6895, 0.9103], ["Zn", "2i", 0.4643, 0.2723, 0.5307], ["Mo", "2i", 0.0161, 0.2748, 0.6288], ["Mo", "2i", 0.2996, 0.4082, 0.1557], ["Mo", "2i", 0.5003, 0.0251, 0.2429], ["O", "2i", 0.0238, 0.112, 0.7172], ["O", "2i", 0.0573, 0.273, 0.1489], ["O", "2i", 0.1381, 0.2511, 0.492], ["O", "2i", 0.136, 0.4664, 0.7515], ["O", "2i", 0.2398, 0.7365, 0.4552], ["O", "2i", 0.2453, 0.5535, 0.0594], ["O", "2i", 0.2654, 0.8563, 0.7711], ["O", "2i", 0.3407, 0.9052, 0.0771], ["O", "2i", 0.3625, 0.1505, 0.3239], ["O", "2i", 0.4475, 0.2987, 0.0839], ["O", "2i", 0.4421, 0.5122, 0.3353], ["O", "2i", 0.4362, 0.1086, 0.6507]], "relaxed_in": "BLYP", "starting_structure": "a measured one from the Crystallography Open Database", "before_relaxation": {"space_group": "P-1", "cell": {"a": 6.965, "b": 8.373, "c": 9.625, "alpha": 96.3, "beta": 106.72, "gamma": 103.28}, "sites": [["Zn", "2i", 0.0323, 0.113, 0.2862], ["Zn", "2i", 0.2508, 0.6946, 0.9094], ["Zn", "2i", 0.4647, 0.3057, 0.5114], ["Mo", "2i", 0.0208, 0.2957, 0.6251], ["Mo", "2i", 0.3001, 0.3964, 0.1591], ["Mo", "2i", 0.4952, 0.0115, 0.2441], ["O", "2i", 0.0212, 0.1272, 0.7172], ["O", "2i", 0.0493, 0.2668, 0.1416], ["O", "2i", 0.1441, 0.2685, 0.4857], ["O", "2i", 0.1484, 0.4838, 0.7513], ["O", "2i", 0.2336, 0.6991, 0.4607], ["O", "2i", 0.2532, 0.5624, 0.0738], ["O", "2i", 0.2637, 0.867, 0.7635], ["O", "2i", 0.3414, 0.906, 0.0712], ["O", "2i", 0.3506, 0.1395, 0.317], ["O", "2i", 0.4404, 0.29, 0.0732], ["O", "2i", 0.442, 0.479, 0.3491], ["O", "2i", 0.4504, 0.13, 0.6447]]}}, "values": {"volume_Å3_per_atom": 15.84, "density_g_per_cm3": 3.94, "formation_energy_eV_per_atom": -1.984, "band_gap_eV": 3.52, "least_direct_gap_eV": 3.55, "magnetic_order": "none"}, "measured": ["Measured at an unlisted temperature: a = 6.965 Å, b = 8.373 Å, c = 9.625 Å, α = 96.30°, β = 106.72° and γ = 103.28° (Abrahams, Journal of Chemical Physics 46, 2052, 1967; COD 1528282). The relaxed volume is 11.0% larger. In the measured cell, the relaxed fractional coordinates put every atom within 0.36 Å of its measured place."], "notes_on_the_results": {"notes": ["Relaxed ZnMoO₄: space group P-1, 36 atoms in the primitive cell, 15.84 Å³ per atom, 3.94 g/cm³", "Neighbours: Zn1 and Zn3 have 5 O at 1.96 to 2.24 Å. Zn2 has 6 O at 2.07 to 2.22 Å [ZnO₆ octahedron, angles 76 to 103°]. Mo1, Mo2 and Mo3 have 4 O at 1.75 to 1.85 Å [MoO₄ tetrahedron, angles 107 to 114°]. O1, O4, O5, O6, O8, O10, O11 and O12 have 1 Mo at 1.75 to 1.79 Å and 1 Zn at 1.96 to 2.13 Å (Mo–O–Zn 143 to 173°). O2, O3, O7 and O9 have 1 Mo at 1.82 to 1.85 Å and 2 Zn at 2.03 to 2.24 Å. The shortest Zn–Zn distance is 3.24 Å and Zn–Mo 3.42 Å.", "Formation energy: −1.984 eV per atom, from hcp Zn (space group P6_3/mmc), bcc Mo (space group Im-3m) and O₂ molecules.", "Magnetism: no moments survive from a start with parallel spins.", "Band gap (BLYP): 3.52 eV, indirect, from a point near k = (−0.27, 0.47, 0.2) to the zone-boundary point k = (0, 0.5, 0). At their nearest, the two edges' k-points lie 0.26 Å⁻¹ apart. The least direct gap is 3.55 eV, at a point near k = (−0.11, 0.5, 0.01). Here k is in the reciprocal axes of the conventional cell."]}, "run_times": {"this_calculation": ["The learned potential PET-MAD, first guess at the structure, which DFT may not use (36 atoms): 12 s on 4 vCPUs (AMD EPYC).", "BLYP single point, 2 runs (36 atoms): 10 s (24 k-points, spin-polarised) and 14 s (84 k-points) on 16 vCPUs (AMD EPYC).", "BLYP relaxation, 2 runs (36 atoms): 11 s (18 k-points, 2 steps) and 24 s (24 k-points, 9 steps) on 16 vCPUs.", "BLYP single point with band energies, 3 runs (36 atoms, 18 k-points): from 12 s (bands at 45 k-points) to 23 s (bands at 93 k-points) on 16 vCPUs (AMD EPYC), summing to 51 s.", "Together these used 30 vCPU-minutes."]}}